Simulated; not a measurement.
{"formula": "SrMnInCl5", "space_group": "C2/c", "property": "magnetic ground state among collinear orders", "method": {"name": "r²SCAN+U+rVV10 (U = 1.7 eV on Mn)", "program": "dft", "known_error": "On oxides and halides with a U in our tests, it told rightly whether a magnet has a net moment or is an antiferromagnet in 158 of 184, missed measured ordered moments by 0.3 μB on average, and gave an order to 10 of 11 that really have none. Its competing phases and elements may have used any of our builds. Put on one zero, their energies agreed within 0.13 meV per atom in nine of ten, but about one magnetic run in fifty ended in another state."}, "notes": ["The moments are spins alone, and a site's is that within a sphere whose radius is about 0.4 of its atom's shortest bond.", "A label such as Cl3 counts that element's sites, in the structure's order.", "In our tests on five chlorides and bromides, the gap in r²SCAN with a U was up to 1.5 eV too narrow."], "caution": "Some of these results are doubtful; see the notes after them.", "structure": {"cell": {"a": 8.913, "b": 12.286, "c": 9.784, "beta": 111.84}, "sites": [["Sr", "4a", 0, 0, 0], ["Mn", "4e", 0, 0.3208, 0.25], ["In", "4e", 0, 0.6551, 0.25], ["Cl", "4e", 0, 0.8898, 0.25], ["Cl", "8f", 0.1332, 0.2073, 0.1334], ["Cl", "8f", 0.1741, 0.4259, 0.4501]], "relaxed_in": "r²SCAN+U+rVV10 (U = 1.7 eV on Mn)", "starting_structure": "a calculated one from the Alexandria database"}, "values": {"magnetic_order": "antiferromagnetic", "kind_of_order_is_decided_in_this_method": false, "net_moment_μB_per_formula_unit": 0.0, "site_moments_μB": {"Mn": [4.35, -4.35], "Cl3": [0.03, -0.03]}, "list_of_orders": [{"order": "spins opposed in half of the Mn–Mn pairs at 5.53 Å and none at 6.58 Å", "energy_meV_per_magnetic_atom": -0.3}, {"order": "spins opposed in all of the Mn–Mn pairs at 5.53 Å and half at 6.58 Å", "energy_meV_per_magnetic_atom": -0.3}, {"order": "spins opposed in none of the Mn–Mn pairs at 5.53 Å and half at 6.58 Å", "energy_meV_per_magnetic_atom": -0.2}, {"order": "spins opposed in half of the Mn–Mn pairs at 5.53 Å and all at 6.58 Å", "energy_meV_per_magnetic_atom": -0.2}, {"order": "the ground state's order (spins opposed in all of the Mn–Mn pairs at 5.53 Å and all at 6.58 Å)", "energy_meV_per_magnetic_atom": -0.2}, {"order": "parallel spins", "energy_meV_per_magnetic_atom": 0}]}, "ground_state": {"method": "r²SCAN+U+rVV10", "program": "dft", "energy_above_hull_meV_per_atom": 97}, "notes_on_the_results": {"notes": ["By their coarse meshes of k-points, the list's energies can be several meV off.", "The lowest orders that were compared lie within 1 meV per magnetic atom of each other, so in this method the crystal would order only below about 10 K, if at all, unless other pairs of spins couple more strongly.", "The magnetic order is undecided, since the lowest states are too close to rank with confidence. One of them has a net moment of 5.0 μB per formula unit, and the values are for another. Spins are opposed in all of the Mn–Mn pairs at 5.53 Å and in all at 6.58 Å. The spins form alternating (001) layers, 4.5 Å apart.", "This is the lowest state found from nine collinear starts. The list's distances and energies, per Mn, are from rougher runs with fewer k-points, on the structure relaxed from parallel spins. With the full k-points, and relaxed only where that promised a gain, this state lies 0.2 meV per Mn below parallel spins. Relaxing this order promised next to no gain, so its structure is the one to which the parallel start relaxed. The order that is lowest in the list has no final run to set against this one, so the pattern of the opposed spins is in doubt. The gap depends on the order: in r²SCAN+U+rVV10 and on the same k-points, another state, with a net moment of 5.0 μB per formula unit, has a gap that is 0.06 eV narrower. The list leaves out further states, from −0.2 up."]}}